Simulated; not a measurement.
{"formula": "MgZnS2", "space_group": "P-4m2", "property": "electric field gradients and quadrupole couplings", "method": {"name": "r²SCAN", "program": "dft", "known_error": "In our tests on 74 crystals, 83 quadrupole couplings of various elements lay typically 10% from the measured ones, and within 25% four times in five, though small ones can be far off."}, "notes": ["The gradients are for atoms at rest. Vzz is the tensor's principal value of largest size. A coupling is the size of eQVzz/h, for the isotope's tabulated quadrupole moment Q (Stone, IAEA, INDC(NDS)-0833, 2021).", "The remaining notes are on the crystal's structure and ground state.", "The gap in r²SCAN is typically 20 to 30% too narrow, by our tests."], "caution": "Some of these results are doubtful; see the notes after them.", "values": {"sites": {"Mg": {"Vzz_1e21_V_per_m2": -0.35, "asymmetry": 0.0, "isotope": "25Mg", "quadrupole_coupling_size_MHz": 1.66, "highest_NQR_line_MHz": 0.499}, "Zn": {"Vzz_1e21_V_per_m2": 0.82, "asymmetry": 0.0, "Vzz_axis": "along c", "isotope": "67Zn", "quadrupole_coupling_size_MHz": 2.42, "highest_NQR_line_MHz": 0.727}, "S": {"Vzz_1e21_V_per_m2": -4.41, "asymmetry": 0.97, "isotope": "33S", "quadrupole_coupling_size_MHz": 7.4, "highest_NQR_line_MHz": 4.24}}}, "structure": {"cell": {"a": 3.901, "c": 5.545}, "sites": [["Mg", "1a", 0, 0, 0], ["Zn", "1c", 0.5, 0.5, 0.5], ["S", "2g", 0, 0.5, 0.2626]], "relaxed_in": "r²SCAN", "starting_structure": "a calculated one from the Materials Project"}, "ground_state": {"method": "r²SCAN", "program": "dft", "energy_above_hull_meV_per_atom": 31, "magnetic_order": "none"}, "notes_on_the_results": {"notes": ["Where the asymmetry is near 1, Vzz's sign and axis say little."]}, "run_times": {"this_property": ["r²SCAN single point with electric field gradients (4 atoms, 490 k-points): 4 s on 4 vCPUs (AMD EPYC)."]}}